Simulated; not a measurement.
{"material": "amorphous SiO₂/largely crystalline HfO₂ with an oxide layer of Po", "family": "dipole layers between amorphous silica and largely crystalline hafnia", "design": {"dopant": "Po", "codopant": null, "share": 50}, "added_cations_1e14_per_cm2": {"Po": 7.26}, "method": "Learned potentials made this structure. NEP89 quenched the two films, and PET-MAD relaxed them, and then, with every mass set to 25 u, melted the middle of the stack at 5000 K, held it at 3200 K for 4.5 ps, cooled it to 1400 K in 9 ps and then to 100 K, and relaxed it. r²SCAN at 500 eV (PAW, Γ point, dipole correction) then relaxed it for up to 12 steps, towards 0.12 eV/Å. Atoms tagged 0 stayed where the potentials put them, and those tagged 2 moved as one body. The undoped stacks' and crystalline oxides' values were calculated beforehand in the DFT code, with the same PAW files. A threshold shift is the vacuum step of a blank, which is the same stack with a layer of HfO₂, less this stack's.", "check_against_measurements": "This method missed its check: for six elements, differences between mean shifts were 0.32 V off, where 0.25 was allowed and predicting no change gives 0.44. That supports a large change's direction, and not its size. The other quantities are unchecked. No measured shift was compared for Po.", "limits": "There is no silicon channel, gate metal or fixed charge, and the layer was put at the interface by hand. The potentials have no explicit long-range electrostatics. PET-MAD's energies favour large dipoles more than r²SCAN's do, so it probably exaggerates differences between layers. The slab's free faces can set its gap. The melt's height is fixed by an assumed volume for each oxide, which the added thickness mostly repeats.", "note": "This is one small glass. Its step scatters from glass to glass by 0.6 to 1.2 V, depending on the layer, so only the mean of many is a prediction. A state's shares are as the DFT code divides it among the atoms, and another division would give other shares.", "zero_of_the_shifts": "The blank only adds HfO₂ to HfO₂, which should shift nothing, yet its vacuum step lies 0.26 ± 0.05 V from that of the stack with no layer, for an unknown cause. So the zero of these shifts is unsure by about that much, and those from the blank were mostly more negative than the measured ones.", "threshold_shift_of_all_cells_V": {"mean": -0.785, "standard_error": 0.059, "cells": 126, "mean_from_the_stack_with_no_layer": -0.517}, "r2SCAN": {"vacuum_step_hafnia_less_silica_eV": -0.847, "slab_gap_eV": 2.149, "highest_filled_state_shares": {"Si": 0.01, "O": 0.94, "Hf": 0.04, "Po": 0.01}, "lowest_empty_state_shares": {"Si": 0.01, "O": 0.46, "Hf": 0.01, "Po": 0.52}, "threshold_shift_V": -0.78, "largest_force_left_eV_per_angstrom": 0.102, "dopants": {"Po": {"effective_coordination_number": 3.87, "oxygen_bond_angstrom": 2.095, "share_of_its_oxygens_on_Si": 0.35, "share_of_its_oxygens_on_Hf": 0.61}}, "Si_O_Si_bridges": 39, "oxygens_on_one_Si": 18, "O_O_bonds": 0}, "structure_from_the_learned_potentials": {"cell_angstrom": [10.5, 10.5, 30.0], "elements": "Si Si O O Si O O Si O Si Si Si O O O O Si Si O O O O Si O O O O O Si O Si O O O O O Si O Si O Si O O O O O O O O O Si O Si Si Si Si O Si O O O O O Si Si O O O O O O Si O O O O O O Hf O O O O O Hf O O Hf O Hf O O Hf O O O Hf Hf O Hf Hf O O Hf O O O O Hf Hf O Hf Hf Hf O O O O Hf O O O O O O O Hf O Hf Hf O O Hf O O O O Hf Hf Hf O Hf O O Po O Po O Po O Po Po O O O O Po Po O O O O O Po O O O O", "tags": "100111101110010111010010101001011010100111000111111010001110000100111010112212212112222221111121121222211212222121211112221111112122212121211122111111111111111111111111", "positions_angstrom": [[7.28, 3.373, 15.98], [10.06, 7.42, 6.496], [2.42, 7.739, 7.635], [3.808, 8.266, 9.978], [0.848, 8.282, 11.393], [0.737, 3.279, 9.828], [6.73, 3.258, 10.642], [6.4, 3.985, 7.043], [10.055, 0.247, 14.655], [4.89, 9.906, 13.744], [8.88, 1.056, 11.754], [7.18, 6.887, 6.19], [9.618, 8.591, 7.548], [4.818, 8.982, 15.06], [2.889, 2.609, 8.559], [0.855, 9.394, 10.195], [1.122, 2.449, 11.198], [7.319, 4.52, 9.865], [6.654, 5.325, 6.1], [0.233, 6.846, 10.941], [2.307, 5.9, 5.839], [6.117, 7.909, 5.459], [4.969, 5.232, 11.09], [0.992, 3.598, 7.033], [4.038, 4.239, 10.238], [8.722, 7.001, 5.63], [2.324, 8.229, 12.075], [6.251, 1.048, 8.606], [8.091, 9.01, 7.913], [1.553, 3.353, 12.452], [3.432, 8.661, 8.485], [2.076, 1.173, 10.708], [3.665, 0.447, 13.561], [0.709, 1.144, 8.48], [4.873, 8.836, 12.461], [4.889, 4.062, 7.612], [9.385, 6.099, 11.55], [2.571, 5.163, 8.313], [4.986, 8.916, 6.084], [4.147, 6.46, 11.729], [1.61, 0.185, 9.474], [0.054, 8.645, 12.784], [0.806, 8.001, 5.592], [0.138, 6.085, 7.257], [6.625, 2.439, 6.462], [8.419, 8.509, 14.43], [6.074, 0.49, 11.067], [10.076, 4.002, 20.182], [10.395, 1.561, 11.872], [8.722, 5.163, 10.421], [2.775, 2.14, 16.655], [2.778, 10.134, 8.478], [3.847, 8.023, 11.557], [1.266, 2.675, 8.368], [3.678, 4.028, 8.679], [6.469, 0.862, 6.982], [6.202, 5.726, 10.176], [8.879, 8.659, 12.932], [5.18, 8.021, 20.396], [7.447, 4.266, 8.242], [7.717, 10.283, 6.926], [4.834, 8.659, 7.691], [3.55, 8.438, 5.398], [7.095, 0.425, 9.821], [1.484, 5.181, 7.087], [7.299, 7.582, 7.676], [4.614, 5.799, 15.326], [7.656, 9.445, 9.402], [8.463, 1.221, 10.199], [5.354, 0.035, 6.057], [2.103, 2.05, 18.155], [2.321, 7.546, 6.02], [5.069, 0.687, 19.665], [6.216, 0.335, 13.722], [3.647, 4.328, 24.551], [6.093, 7.823, 24.599], [2.841, 5.873, 18.864], [6.412, 6.071, 22.787], [7.529, 0.823, 23.067], [7.355, 2.515, 18.977], [3.692, 6.068, 22.591], [8.567, 10.018, 12.125], [2.673, 7.824, 20.824], [8.946, 9.57, 22.59], [7.53, 4.322, 23.073], [8.9, 7.823, 24.548], [3.646, 0.824, 24.542], [2.281, 7.82, 23.068], [6.088, 0.818, 24.592], [4.052, 6.24, 20.452], [7.766, 0.827, 21.097], [2.542, 4.427, 20.971], [3.914, 9.757, 20.367], [7.838, 5.988, 18.889], [8.894, 0.825, 24.543], [5.336, 6.195, 18.609], [3.784, 9.368, 16.715], [10.194, 6.071, 24.176], [6.931, 4.658, 16.948], [2.281, 4.322, 23.073], [4.946, 9.569, 24.17], [6.411, 2.573, 22.784], [1.166, 9.572, 22.789], [1.112, 0.434, 18.918], [0.743, 5.143, 15.279], [6.092, 4.318, 24.602], [5.429, 9.189, 17.825], [8.94, 2.576, 22.59], [4.943, 6.069, 24.178], [2.278, 0.823, 23.071], [3.691, 2.579, 22.592], [9.241, 5.747, 20.418], [7.532, 7.82, 23.072], [8.781, 2.552, 20.468], [1.162, 6.07, 22.782], [10.272, 6.053, 18.422], [10.009, 1.089, 19.926], [4.661, 3.66, 18.386], [6.446, 0.754, 17.976], [8.898, 4.328, 24.548], [3.694, 9.568, 22.586], [1.161, 2.571, 22.781], [0.27, 9.248, 19.9], [7.554, 9.79, 19.079], [7.641, 4.359, 20.926], [5.114, 4.421, 20.706], [3.935, 5.27, 17.235], [6.638, 3.789, 14.5], [10.193, 9.57, 24.178], [6.486, 4.383, 19.086], [0.843, 7.819, 24.598], [0.837, 0.823, 24.6], [4.943, 2.571, 24.177], [8.118, 7.935, 17.244], [0.841, 4.319, 24.599], [1.684, 1.856, 15.422], [3.65, 7.822, 24.541], [6.717, 7.924, 18.965], [10.192, 2.572, 24.175], [9.249, 9.609, 16.073], [6.408, 2.169, 16.521], [8.914, 9.752, 20.512], [6.417, 9.57, 22.779], [8.94, 6.073, 22.59], [1.608, 7.22, 14.98], [7.962, 7.856, 20.76], [6.025, 2.004, 12.467], [5.379, 4.558, 12.534], [8.98, 6.145, 16.882], [3.835, 0.873, 16.632], [6.111, 5.703, 14.077], [10.446, 3.719, 14.114], [2.857, 7.216, 16.6], [0.304, 6.867, 20.736], [8.895, 3.438, 15.727], [8.05, 2.06, 12.737], [3.691, 2.896, 20.242], [1.503, 0.383, 13.99], [9.677, 5.247, 12.922], [2.438, 0.648, 20.861], [2.032, 9.348, 15.294], [2.779, 9.573, 18.646], [0.161, 10.234, 17.396], [1.267, 7.536, 19.145], [3.155, 3.68, 16.368], [7.751, 0.091, 16.684], [10.47, 7.646, 16.08], [8.415, 7.333, 12.048]]}, "structure_after_r2SCAN": {"cell_angstrom": [10.5, 10.5, 30.0], "elements": "Si Si O O Si O O Si O Si Si Si O O O O Si Si O O O O Si O O O O O Si O Si O O O O O Si O Si O Si O O O O O O O O O Si O Si Si Si Si O Si O O O O O Si Si O O O O O O Si O O O O O O Hf O O O O O Hf O O Hf O Hf O O Hf O O O Hf Hf O Hf Hf O O Hf O O O O Hf Hf O Hf Hf Hf O O O O Hf O O O O O O O Hf O Hf Hf O O Hf O O O O Hf Hf Hf O Hf O O Po O Po O Po O Po Po O O O O Po Po O O O O O Po O O O O", "tags": "100111101110010111010010101001011010100111000111111010001110000100111010112212212112222221111121121222211212222121211112221111112122212121211122111111111111111111111111", "positions_angstrom": [[7.455, 3.491, 15.923], [10.06, 7.42, 6.496], [2.42, 7.739, 7.635], [3.846, 8.291, 9.966], [0.908, 8.294, 11.398], [0.757, 3.281, 9.834], [6.772, 3.296, 10.687], [6.4, 3.985, 7.043], [10.235, 0.328, 14.553], [5.036, 9.877, 13.65], [8.934, 1.052, 11.755], [7.18, 6.887, 6.19], [9.618, 8.591, 7.548], [4.945, 8.984, 14.982], [2.889, 2.609, 8.559], [0.874, 9.395, 10.193], [1.173, 2.44, 11.184], [7.332, 4.543, 9.867], [6.654, 5.325, 6.1], [0.302, 6.848, 10.959], [2.307, 5.9, 5.839], [6.117, 7.909, 5.459], [4.958, 5.216, 11.084], [0.992, 3.598, 7.033], [4.058, 4.191, 10.236], [8.722, 7.001, 5.63], [2.394, 8.302, 12.07], [6.251, 1.048, 8.606], [8.091, 9.01, 7.913], [1.661, 3.296, 12.446], [3.432, 8.661, 8.485], [2.115, 1.163, 10.689], [3.841, 0.436, 13.374], [0.709, 1.144, 8.48], [5.0, 8.735, 12.424], [4.889, 4.062, 7.612], [9.442, 6.101, 11.548], [2.571, 5.163, 8.313], [4.986, 8.916, 6.084], [4.061, 6.428, 11.651], [1.617, 0.185, 9.465], [0.135, 8.65, 12.79], [0.806, 8.001, 5.592], [0.138, 6.085, 7.257], [6.625, 2.439, 6.462], [8.557, 8.536, 14.47], [6.079, 0.516, 11.062], [10.359, 4.116, 20.158], [10.448, 1.559, 11.848], [8.728, 5.226, 10.397], [2.97, 2.249, 16.567], [2.778, 10.134, 8.478], [3.896, 8.01, 11.529], [1.266, 2.675, 8.368], [3.678, 4.028, 8.679], [6.469, 0.862, 6.982], [6.192, 5.73, 10.177], [8.973, 8.671, 12.955], [5.433, 8.138, 20.327], [7.447, 4.266, 8.242], [7.717, 10.283, 6.926], [4.834, 8.659, 7.691], [3.55, 8.438, 5.398], [7.105, 0.433, 9.821], [1.484, 5.181, 7.087], [7.299, 7.582, 7.676], [4.812, 5.914, 15.263], [7.659, 9.452, 9.4], [8.474, 1.223, 10.207], [5.354, 0.035, 6.057], [2.338, 2.162, 18.079], [2.321, 7.546, 6.02], [5.284, 0.825, 19.614], [6.365, 0.296, 13.677], [3.922, 4.433, 24.479], [6.368, 7.927, 24.527], [3.087, 5.966, 18.8], [6.688, 6.175, 22.715], [7.804, 0.928, 22.995], [7.615, 2.619, 18.895], [3.967, 6.172, 22.519], [8.641, 10.008, 12.115], [2.932, 7.93, 20.748], [9.221, 9.675, 22.518], [7.805, 4.426, 23.001], [9.175, 7.928, 24.476], [3.921, 0.928, 24.47], [2.556, 7.924, 22.997], [6.363, 0.923, 24.52], [4.297, 6.315, 20.397], [8.043, 0.948, 21.022], [2.808, 4.521, 20.892], [4.173, 9.85, 20.321], [8.084, 6.078, 18.815], [9.169, 0.93, 24.471], [5.584, 6.297, 18.56], [4.003, 9.457, 16.67], [10.469, 6.175, 24.104], [7.086, 4.78, 16.875], [2.556, 4.427, 23.001], [5.221, 9.673, 24.098], [6.686, 2.678, 22.713], [1.441, 9.676, 22.717], [1.36, 0.531, 18.836], [0.971, 5.234, 15.133], [6.367, 4.422, 24.53], [5.678, 9.322, 17.718], [9.215, 2.681, 22.519], [5.218, 6.174, 24.106], [2.553, 0.927, 22.999], [3.966, 2.683, 22.52], [9.51, 5.854, 20.352], [7.808, 7.925, 23.0], [9.055, 2.663, 20.404], [1.437, 6.175, 22.71], [10.515, 6.154, 18.336], [10.25, 1.199, 19.794], [4.905, 3.746, 18.333], [6.713, 0.884, 17.939], [9.173, 4.433, 24.476], [3.969, 9.673, 22.514], [1.436, 2.676, 22.709], [0.506, 9.35, 19.771], [7.758, 9.897, 19.054], [7.907, 4.451, 20.843], [5.377, 4.524, 20.64], [4.2, 5.348, 17.202], [6.851, 3.916, 14.424], [10.468, 9.675, 24.106], [6.731, 4.476, 19.038], [1.118, 7.923, 24.526], [1.112, 0.927, 24.528], [5.218, 2.676, 24.105], [8.418, 8.077, 17.252], [1.116, 4.423, 24.527], [1.858, 1.984, 15.336], [3.925, 7.926, 24.469], [6.966, 8.032, 18.923], [10.467, 2.676, 24.103], [9.496, 9.711, 16.048], [6.596, 2.256, 16.425], [9.166, 9.858, 20.446], [6.692, 9.674, 22.707], [9.215, 6.178, 22.518], [1.849, 7.3, 14.958], [8.23, 7.952, 20.671], [6.11, 1.976, 12.48], [5.371, 4.616, 12.556], [9.202, 6.269, 16.85], [3.985, 0.95, 16.49], [6.245, 5.765, 13.975], [10.612, 3.76, 14.111], [3.058, 7.327, 16.576], [0.546, 6.999, 20.672], [9.078, 3.582, 15.697], [8.12, 2.059, 12.735], [3.932, 2.965, 20.196], [1.683, 0.475, 13.944], [9.726, 5.179, 12.869], [2.708, 0.79, 20.767], [2.231, 9.428, 15.185], [3.031, 9.643, 18.593], [0.49, 10.33, 17.263], [1.529, 7.638, 19.096], [3.393, 3.777, 16.286], [8.113, 0.296, 16.712], [10.715, 7.72, 16.023], [8.489, 7.33, 12.099]]}, "run_times": ["melt and quench of 2 cells with the learned potential PET-MAD, 64 runs (168 atoms): 2,073 to 5,626 s each on 4 vCPUs (AMD EPYC, Intel Xeon).", "r²SCAN relaxation, 128 runs (168 atoms): 518 to 2,267 s each on 16 vCPUs (AMD EPYC, Intel Xeon).", "HSE06 single point, 4 runs (168 atoms): 678 to 897 s each on 16 vCPUs (AMD EPYC)."]}